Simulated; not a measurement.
{"formula": "RhIrAs6", "space_group": "C2/m", "property": "electric field gradients and quadrupole couplings", "method": {"name": "r²SCAN", "program": "dft", "known_error": "These runs use's own PAW data, which differ from the ground state's."}, "notes": ["The gradients are for atoms at rest. Vzz is the tensor's principal value of largest size. A coupling is the size of eQVzz/h, for the isotope's tabulated quadrupole moment Q (Stone, IAEA, INDC(NDS)-0833, 2021). A site's number counts its element's sites in the structure's order.", "Spin–orbit coupling is left out, which can move the gradients at and beside Ir. In our tests it moved some heavy elements' by next to nothing, and Bi's in Bi₂Se₃ by over half."], "caution": "The crystal's structure or ground state is in some doubt; see the notes after the results.", "values": {"sites": {"Rh": {"Vzz_1e21_V_per_m2": -2.17, "asymmetry": 0.1}, "Ir": {"Vzz_1e21_V_per_m2": -2.38, "asymmetry": 0.14, "Vzz_axis": "at 54° to its shortest bond (to As)", "isotope": "191Ir", "quadrupole_coupling_size_MHz": 46.9, "highest_NQR_line_MHz": 23.5}, "As1": {"Vzz_1e21_V_per_m2": -14.4, "asymmetry": 0.7, "isotope": "75As", "quadrupole_coupling_size_MHz": 109, "highest_NQR_line_MHz": 58.5}, "As2": {"Vzz_1e21_V_per_m2": -13.9, "asymmetry": 0.62, "isotope": "75As", "quadrupole_coupling_size_MHz": 105, "highest_NQR_line_MHz": 55.6}, "As3": {"Vzz_1e21_V_per_m2": -14.3, "asymmetry": 0.65, "isotope": "75As", "quadrupole_coupling_size_MHz": 107, "highest_NQR_line_MHz": 57.3}, "As4": {"Vzz_1e21_V_per_m2": -14.2, "asymmetry": 0.65, "isotope": "75As", "quadrupole_coupling_size_MHz": 107, "highest_NQR_line_MHz": 57.3}}}, "structure": {"cell": {"a": 12.032, "b": 8.506, "c": 8.509, "beta": 134.99}, "sites": [["Rh", "4e", 0.25, 0.25, 0], ["Ir", "4f", 0.25, 0.25, 0.5], ["As", "4i", 0.1521, 0, 0.5073], ["As", "4i", 0.1514, 0, 0.7973], ["As", "8j", 0.0005, 0.3546, 0.6523], ["As", "8j", 0.1454, 0.1518, 0.145]], "relaxed_in": "r²SCAN", "starting_structure": "a guess, made by putting other elements into another crystal's structure, and relaxing or resizing it with learned potentials"}, "ground_state": {"method": "r²SCAN", "program": "dft", "energy_above_hull_meV_per_atom": 0, "magnetic_order": "none"}, "notes_on_the_results": {"notes": ["Among the atoms of Ir, Vzz lies along 2 different directions.", "By Löwdin's projections in the DFT code, Ir's d orbitals hold 7.99 electrons, and dxy + dx²−y² − (dxz + dyz)/2 − dz² is −0.09, with z along the axis of Vzz. These counts move charge from anions to cations, so they compare only between sites with like neighbours, and to about 0.03 electron. A positive imbalance makes Vzz more positive, but uneven p orbitals, which aren't counted, often outweigh it.", "The gradient at Ir is less sure than the known error says.", "At Rh, As1, As2, As3 and As4, a coarser mesh of k-points may change the gradient by up to a quarter, or by 0.04 × 10²¹ V/m² where it is small.", "The remaining notes are on the crystal's structure and ground state.", "The ground state's bands, in r²SCAN, touch or overlap only slightly, and that functional can close a real gap."]}, "run_times": {"this_property": ["r²SCAN single point with electric field gradients (16 atoms, 9×9×9 k-mesh): 51 s on 16 vCPUs (Intel Xeon).", "r²SCAN single point with electric field gradients on a coarser k-mesh as a check (16 atoms, 256 k-points): 1.7 min on 4 vCPUs (Intel Xeon).", "r²SCAN single point (16 atoms, 108 k-points): 92 s on 4 vCPUs (Intel Xeon).", "Together these used 26 vCPU-minutes."]}}